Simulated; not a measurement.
{"formula": "Cd2Cr2O7", "space_group": "P-1", "property": "Bader charges", "method": {"name": "r²SCAN+U (U = 1 eV on Cr), with Bader's analysis of the density", "program": "our DFT code", "known_error": "In our tests on over 100 crystals, our DFT code's and VASP's mean charges of an element differed by 0.01 e in the median, and by about 0.3 e at most, in perchlorates, where our DFT code's match a calculation with all the electrons."}, "notes": ["Sites are numbered by element in the order of the structure's list, and are given only where an element's atoms differ by 0.05 e or more.", "A Bader charge is not an oxidation state: in a salt it's usually smaller, and in an alloy it also counts how the atoms share the space.", "Our own script averages the atoms' charges, and gives any maximum of the density on a bond between two like atoms of a non-metal or metalloid to those atoms.", "The remaining notes are on the crystal's structure and ground state.", "r²SCAN+U can choose the wrong magnetic order, or give one to a crystal that really has none."], "caution": "The crystal's structure or ground state is in some doubt; see the notes after the results.", "values": {"mean_charges_e": {"Cd": 1.41, "Cr": 2.11, "O": -1.01}, "charges_of_unlike_sites_e": {"Cr1": 2.19, "Cr2": 2.03, "O1": -0.93, "O2": -1.09, "O3": -1.02, "O4": -1.09, "O5": -0.93, "O6": -0.9, "O7": -1.08}, "mean_basin_volumes_Å3": {"Cd": 14.6, "Cr": 7.4, "O": 13.9}}, "structure": {"cell": {"a": 6.591, "b": 6.859, "c": 6.961, "alpha": 81.13, "beta": 66.12, "gamma": 80.05}, "sites": [["Cd", "2i", 0.2491, 0.0387, 0.2542], ["Cd", "2i", 0.2488, 0.6478, 0.6553], ["Cr", "2i", 0.212, 0.156, 0.7512], ["Cr", "2i", 0.2811, 0.5507, 0.1479], ["O", "2i", 0.0198, 0.7289, 0.0888], ["O", "2i", 0.123, 0.3497, 0.2446], ["O", "2i", 0.1558, 0.9915, 0.6299], ["O", "2i", 0.2598, 0.7175, 0.3232], ["O", "2i", 0.3599, 0.0384, 0.8847], ["O", "2i", 0.3542, 0.3182, 0.5729], ["O", "2i", 0.4337, 0.5917, 0.8684]], "relaxed_in": "r²SCAN+U (U = 1 eV on Cr)", "starting_structure": "a guess, made by putting other elements into another crystal's structure, and relaxing or resizing it with learned potentials"}, "ground_state": {"method": "r²SCAN+U", "program": "our DFT code", "energy_above_hull_meV_per_atom": 35, "magnetic_order": "ferromagnetic", "kind_of_order_is_decided_in_this_method": false}, "notes_on_the_results": {"notes": ["The remaining notes are on the crystal's structure and ground state.", "The magnetic order is undecided, since the lowest states are too close to rank with confidence.", "The gap depends on the order: in r²SCAN+U and on the same k-points, another state, with opposed spins and no net moment, has a gap that is 0.13 eV wider.", "In our tests on oxides of tetravalent or pentavalent Cr, so narrow a gap in r²SCAN with a U was typically a quarter of HSE06's. So it may be several times too narrow, though the only one that we could set against measurement was too wide."]}, "run_times": {"this_property": ["Our DFT code, r²SCAN+U single point with Bader charges (22 atoms, 192 k-points, spin-polarised): 1.9 min on 16 vCPUs (Intel Xeon)."]}}